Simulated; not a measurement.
{"formula": "PdCr(NH3)4O4", "space_group": "I4_1/amd", "property": "refractive index and optical absorption", "method": {"name": "r²SCAN+rVV10 by independent particles, moved to HSE06's gap, without excitons, local fields, phonons or spin–orbit coupling", "program": "dft", "known_error": "In our tests on three crystals of molecules or rare-gas atoms the refractive index was 6 to 9% too high, partly because their relaxed cells are denser than the measured ones."}, "notes": ["If this gap lies between the filled and the empty d levels of Pd, excitations within that shell can absorb light far below it.", "The onsets rest on HSE06's gap, which is too narrow in such crystals, and leave out excitons, which lower a real edge and so take back much of that error, or reverse it. In our two tests, that gap lay 0.3 and 0.4 eV above the measured edge of absorption.", "The remaining notes are on the crystal's structure and ground state.", "In a chromate or an alkali metal's vanadate, the gap in r²SCAN+rVV10 can be too wide, as four were by 15 to 23% in our tests."], "caution": "Some of these results are doubtful; see the notes after them.", "structure": {"origin_choice": 2, "cell": {"a": 7.256, "c": 15.15}, "sites": [["Pd", "4a", 0, 0.75, 0.125], ["Cr", "4b", 0, 0.25, 0.375], ["O", "16h", 0, 0.0646, 0.3127], ["N", "16h", 0, 0.031, 0.1265], ["H", "16h", 0, 0.0674, 0.1922], ["H", "32i", 0.1142, 0.0889, 0.0977]], "relaxed_in": "r²SCAN+rVV10", "starting_structure": "a measured one from the Crystallography Open Database"}, "values": {"refractive_index_at_long_wavelengths": 1.81, "electronic_permittivity": 3.28, "refractive_index_at_589_nm": 1.86, "refractive_index_at_589_nm_by_polarisation": {"across c": 1.88, "along c": 1.81}, "birefringence_at_long_wavelengths": 0.061, "birefringence_at_589_nm": 0.068, "abbe_number": 24, "onset_of_direct_absorption_at_1_per_μm_eV": 4.09, "onset_above_band_gap_eV": 0.05, "onset_of_direct_absorption_at_10_per_μm_eV": 4.51, "direct_absorption_at_589_nm_per_μm": 0, "efficiency_of_an_ideal_solar_cell_0.5_μm_thick_by_direct_absorption_percent": 0.0}, "ground_state": {"method": "r²SCAN+rVV10", "program": "dft", "energy_above_hull_meV_per_atom": 60, "magnetic_order": "none"}, "notes_on_the_results": {"notes": ["Every transition is moved up by 1.35 eV, which makes the least direct gap 4.08 eV, as in HSE06. The band gap in HSE06 is 4.04 eV, and without phonons nothing is absorbed between the two.", "The transition across r²SCAN+rVV10's least direct gap, at Γ, is forbidden or nearly so: its Kane energy 2|p|²/m is under 0.01 eV. The first transition at that point whose mean Kane energy is 1 eV or more lies 1.91 eV higher.", "The polarisations' onsets lie close together: their spread, from where one reaches 1 per μm to where all do, is 0.03 eV.", "Up to 11 eV, the mean ε₂, smoothed by 0.1 eV, has 7 peaks, of which the lowest in energy and the most prominent are 1.2 at 4.6 eV, 5.2 at 5.1 eV, 3.9 at 6.2 eV and 6.5 at 8.0 eV.", "Spin–orbit coupling, which is left out, narrows the band gap by 0.06 eV, and may move the onsets by as much."]}, "run_times": {"this_property": ["HSE06 single point with band energies (44 atoms, 32 k-points, bands at 4 k-points): 31 s on 16 vCPUs (AMD EPYC).", "r²SCAN+rVV10 single point with independent-particle optics (44 atoms, 75 k-points, 209 bands, k·p interpolation between the k-points): 34 s on 16 vCPUs (AMD EPYC).", "r²SCAN+rVV10 single point with independent-particle optics (44 atoms, 75 k-points, 1 k-point for the optics, 81 empty bands): 24 s on 16 vCPUs (AMD EPYC).", "Together these used 24 vCPU-minutes."]}}